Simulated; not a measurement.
{"formula": "C7H10O5", "space_group": "P2_1", "property": "spin–orbit splittings at the band edges", "method": {"name": "r²SCAN with spin–orbit coupling", "program": "dft", "known_error": "In our tests on 11 semiconductors with no atom heavier than tellurium, r²SCAN's split-off energies were typically 5% under the measured ones (in Carrier and Wei, arXiv:cond-mat/0403409), while its gaps are usually too narrow, and its spin splittings have had only one test against measurement (Sakano et al., arXiv:1205.3005)."}, "notes": ["The bands, and so the gap, were made self-consistent with spin–orbit coupling, with no atom moved.", "Coordinates of k are in the reciprocal axes of the conventional cell.", "The remaining notes are on the crystal's structure and ground state.", "In a crystal of molecules, the gap in r²SCAN+rVV10 was typically 35 to 45% narrower than by G₀W₀ in our tests."], "structure": {"cell": {"a": 5.051, "b": 13.846, "c": 5.662, "beta": 117.93}, "sites": [["C", "2a", 0.0041, 0, 0.4096], ["C", "2a", 0.008, 0.8319, 0.3956], ["C", "2a", 0.034, 0.4728, 0.8655], ["C", "2a", 0.1671, 0.371, 0.8915], ["C", "2a", 0.1568, 0.7603, 0.0909], ["C", "2a", 0.2224, 0.0806, 0.5414], ["C", "2a", 0.2557, 0.7722, 0.3844], ["H", "2a", 0.1289, 0.2883, 0.5431], ["H", "2a", 0.1501, 0.1436, 0.4084], ["H", "2a", 0.1839, 0.522, 0.0218], ["H", "2a", 0.2153, 0.5183, 0.6053], ["H", "2a", 0.2422, 1.0073, 0.9969], ["H", "2a", 0.2908, 0.7017, 0.4799], ["H", "2a", 0.4094, 0.3725, 0.9731], ["H", "2a", 0.4034, 0.1456, 0.8858], ["H", "2a", 0.4437, 0.0579, 0.5722], ["H", "2a", 0.4669, 0.8119, 0.4773], ["O", "2a", 0.0968, 0.3089, 0.0573], ["O", "2a", 0.1175, 0.9137, 0.5669], ["O", "2a", 0.2301, 0.103, 0.7909], ["O", "2a", 0.2487, 0.967, 0.1421], ["O", "2a", 0.2733, 0.7134, -0.0173]], "relaxed_in": "r²SCAN+rVV10", "starting_structure": "a measured one from the Crystallography Open Database"}, "values": {"r²SCAN_gap_without_the_coupling_eV": 4.64, "r²SCAN_gap_with_the_coupling_eV": 4.64, "valence_top_at": "zone-boundary point k = (0.5, 0, −0.5)", "conduction_bottom_at": "near k = (0.55, 0, −0.37)", "valence_spin_splitting_meV": 0, "valence_spin_splitting_coefficient_α_eV_Å": "under 0.05", "conduction_spin_splitting_meV": 0}, "ground_state": {"method": "r²SCAN+rVV10", "program": "dft", "energy_above_hull_meV_per_atom": 227, "magnetic_order": "none"}, "notes_on_the_results": {"notes": ["Without the coupling, neither edge is a threefold level that lies clear of the other bands, so no split-off energy is given.", "Spins at the valence edge: the band's two branches lie within 1 meV of each other. Near the zone-boundary point k = (0.5, 0, −0.5) they have no splitting that is linear in k, or one with a coefficient under 0.05 eV Å.", "Spins at the conduction edge: the band's two branches lie within 1 meV of each other. The edge is a valley away from the k-points at which time reversal makes them meet, so it has no linear coefficient.", "The remaining notes are on the crystal's structure and ground state.", "Its volume ends 8% smaller than in the measured structure from which it began. The calculation leaves out thermal and zero-point expansion."]}, "run_times": {"this_property": ["r²SCAN single point (44 atoms, 30 k-points): 29 s on 4 vCPUs (Intel Xeon).", "r²SCAN single point (44 atoms, 120 k-points): 29 s on 16 vCPUs (Intel Xeon).", "r²SCAN single point with band energies, 2 runs (44 atoms, 30 k-points): 19 s (bands at 38 k-points) and 30 s (bands at 81 k-points) on 16 vCPUs (Intel Xeon).", "r²SCAN+SOC single point with band energies (44 atoms, 30 k-points, with a search for the band edges over many further k-points): 2.7 min on 16 vCPUs (Intel Xeon).", "Together these used 66 vCPU-minutes."]}}